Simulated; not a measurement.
{"material": "amorphous MgSiO₃ on GaN", "family": "amorphous insulators on GaN and silicon carbide", "design": {"channel": "GaN", "host": "Si", "guest": "Mg", "share": 0.5, "nitrogen": 0}, "what": "one cell of amorphous MgSiO₃", "formula": "Mg24O72Si24", "method": "Quenched from the melt with the learned potential PET-MAD, which also gave the vibrations, and relaxed with its cell in r²SCAN (our DFT code). The gap with vibrations is from one snapshot, so its difference from the gap at rest is noisy. A gap is at Γ. It passes over one filled level for every 20 anions, and up to as many empty ones that are spread over fewer than ten atoms. The optical permittivity is from r²SCAN in VASP.", "check_against_measurements": {"summary": "Barriers for holes were compared with 18 photoemission values from three groups, mostly of simple oxides on GaN. A change of insulator within one group's values was 0.63 eV off, against 1.03 eV for predicting no change, but among the metal oxides alone it was hardly better than predicting no change. Barriers for electrons failed the same check (1.6 eV off, no better than no change), and oxynitrides, the interface's own dipole and the other properties are unchecked.", "properties": {"barrier for holes": {"bar": "missed, with an error in a change of 0.63 eV, where 0.5 was allowed and predicting no change gives 1.03", "least_change_taken_as_resolved": "0.65 eV"}}, "failed": {"barrier for electrons": "an error in a change of 1.63 eV, against a bar of 0.50 and 1.60 for predicting no change"}}, "known_limit": "Against 12 measured cases on GaN and SiC, ten of this method's conduction edges were within about 0.8 eV, as often high as low. MgO's was about 3 eV too low, and that of an oxide of Al and Ti 1.5 eV too high. So a change in the barrier for electrons between insulators was no better than predicting none.", "caveats": ["By our own rule, a cell is partly crystallised if its cations' strongest Bragg peak is over half a perfect crystal's. Glassy ones have 0.15 to 0.4 of it, and some lie between.", "The hybrid's gaps of these glasses can miss those of real films by about 2 eV either way. Silica's is 9.9 eV against a measured 8.9 (Afanas'ev and Stesmans, 2000), and MgO's barriers on GaN are 2.3 eV for holes and 0.1 for electrons, against a measured 1.2 and 2.8 (Supardan and colleagues, 2019)."], "quench_ps": 14.1, "partly_crystallised": false, "density_g_cm3": 2.68, "optical_permittivity_zz": 2.46, "gap_ev": {"r2scan": 4.745, "hse06": 5.847, "dielectric_dependent_pbe0": 8.181, "dielectric_dependent_pbe0_with_vibrations": 7.936}, "cations": {"Mg": {"anions_around": 4.625, "median_bond_angstrom": 2.004}, "Si": {"anions_around": 4.0, "median_bond_angstrom": 1.628}}, "largest_force_left_ev_angstrom": 0.036, "structure_from_learned_potential": {"lattice_angstrom": [[11.413, 0.0, 0.0], [0.0, 11.413, 0.0], [0.0, 0.0, 11.413]], "sites_fractional": [["O", 0.6666, 0.705, 0.8612], ["O", 0.7689, 0.9261, 0.2006], ["O", 0.1639, 0.7729, 0.9506], ["O", 0.7525, 0.3223, 0.9954], ["Mg", 0.6744, 0.3217, 0.289], ["O", 0.337, 0.4184, 0.8334], ["Mg", 0.9196, 0.4963, 0.7116], ["O", 0.9594, 0.3389, 0.6657], ["Mg", 0.4556, 0.075, 0.9713], ["O", 0.3454, 0.2118, 0.9153], ["O", 0.4664, 0.667, 0.3129], ["O", 0.6518, 0.8361, 0.3819], ["Si", 0.4542, 0.4667, 0.7662], ["O", 0.288, 0.9551, 0.6274], ["Mg", 0.807, 0.0884, 0.2174], ["O", 0.5152, 0.2502, 0.3251], ["Mg", 0.5915, 0.6043, 0.9782], ["Mg", 0.4794, 0.8235, 0.4169], ["Mg", 0.5501, 0.0923, 0.3869], ["Mg", 0.1212, 0.244, 0.233], ["Si", 0.9332, 0.4363, 0.3344], ["O", 0.826, 0.4079, 0.2495], ["Si", 0.744, 0.1127, 0.5111], ["Si", 0.134, 0.6091, 0.2791], ["O", 0.0183, 0.8747, 0.8005], ["Mg", 0.8627, 0.9679, 0.7236], ["Si", 0.6953, 0.1991, 0.0274], ["O", 0.0702, 0.9802, 0.0077], ["Mg", 0.5252, 0.2981, 0.5223], ["O", 0.8196, 0.462, 0.8397], ["O", 0.7406, 0.2436, 0.7408], ["Si", 0.4197, 0.2549, 0.2185], ["O", 0.3802, 0.834, 0.1814], ["O", 0.8169, 0.8566, 0.9834], ["O", 0.4339, 0.5931, 0.7089], ["O", 0.6765, 0.3665, 0.4654], ["Si", 0.874, 0.226, 0.6933], ["Mg", 0.6799, 0.4008, 0.7599], ["O", 0.7274, 0.1116, 0.3713], ["O", 0.9578, 0.416, 0.0218], ["O", 0.6061, 0.4886, 0.2489], ["O", 0.8599, 0.796, 0.6513], ["Si", 0.121, 0.9002, 0.9014], ["Si", 0.7225, 0.9584, 0.9565], ["O", 0.1769, 0.9253, 0.4151], ["O", 0.3803, 0.2002, 0.5299], ["O", 0.2443, 0.5227, 0.3152], ["O", 0.774, 0.9921, 0.5745], ["O", 0.6828, 0.2009, 0.1662], ["O", 0.1404, 0.5414, 0.9585], ["O", 0.5831, 0.9413, 0.9844], ["Mg", 0.4695, 0.3263, 0.9643], ["Si", 0.988, 0.758, 0.711], ["O", 0.6106, 0.1443, 0.5582], ["O", 0.1254, 0.723, 0.359], ["O", 0.5814, 0.7716, 0.6469], ["O", 0.2987, 0.2999, 0.3007], ["O", 0.7588, 0.5518, 0.0335], ["O", 0.2361, 0.2571, 0.7065], ["Si", 0.7027, 0.8128, 0.2507], ["Si", 0.1059, 0.6654, 0.0214], ["Mg", 0.2176, 0.8119, 0.5463], ["Si", 0.3053, 0.4159, 0.3879], ["O", 0.7118, 0.9726, 0.8104], ["Si", 0.5387, 0.5488, 0.3549], ["O", 0.9767, 0.119, 0.1828], ["Mg", 0.7573, 0.5587, 0.2025], ["O", 0.2444, 0.389, 0.5123], ["O", 0.0954, 0.7345, 0.6284], ["O", 0.4392, 0.62, 0.0799], ["O", 0.7492, 0.5239, 0.6389], ["O", 0.3973, 0.8085, 0.7684], ["O", 0.02, 0.3276, 0.3588], ["O", 0.7765, 0.0836, 0.0044], ["Si", 0.0729, 0.0222, 0.1459], ["O", 0.8047, 0.7133, 0.2453], ["Mg", 0.6161, 0.1112, 0.742], ["Mg", 0.5722, 0.8543, 0.8232], ["Mg", 0.3415, 0.9904, 0.2282], ["Si", 0.3439, 0.9456, 0.7543], ["O", 0.8715, 0.4941, 0.4537], ["O", 0.9712, 0.6892, 0.0461], ["O", 0.4396, 0.4598, 0.4148], ["Mg", 0.7217, 0.6888, 0.7002], ["Si", 0.7345, 0.4887, 0.5012], ["O", 0.1787, 0.642, 0.1469], ["Mg", 0.0122, 0.257, 0.5127], ["O", 0.46, 0.0206, 0.7906], ["Mg", 0.309, 0.4981, 0.1213], ["O", 0.4251, 0.3631, 0.1247], ["O", 0.4183, 0.1296, 0.1519], ["O", 0.9434, 0.6488, 0.7906], ["Mg", 0.8002, 0.8517, 0.488], ["Si", 0.0684, 0.8589, 0.3551], ["O", 0.3785, 0.7451, 0.5381], ["Mg", 0.8989, 0.8204, 0.1358], ["O", 0.1651, 0.3782, 0.1194], ["O", 0.1931, 0.0774, 0.1939], ["Si", 0.826, 0.4381, 0.9758], ["O", 0.5483, 0.4651, 0.8776], ["O", 0.8522, 0.2003, 0.5451], ["Si", 0.0969, 0.4102, 0.0008], ["O", 0.4211, 0.9845, 0.3839], ["Si", 0.2609, 0.2928, 0.8393], ["O", 0.1342, 0.3223, 0.8963], ["O", 0.012, 0.5411, 0.2776], ["O", 0.0487, 0.8922, 0.2118], ["Mg", 0.2862, 0.0444, 0.4815], ["O", 0.5794, 0.1944, 0.9445], ["Si", 0.2571, 0.2541, 0.5679], ["Mg", 0.8323, 0.6916, 0.9309], ["O", 0.5177, 0.378, 0.6772], ["O", 0.2404, 0.9614, 0.8532], ["O", 0.1587, 0.1733, 0.5075], ["Si", 0.4634, 0.7247, 0.1736], ["O", 0.9447, 0.867, 0.4122], ["O", 0.639, 0.5876, 0.4512], ["O", 0.6034, 0.7563, 0.1589], ["O", 0.9379, 0.1158, 0.7455], ["Si", 0.4483, 0.7256, 0.6589]]}, "structure_after_r2scan": {"lattice_angstrom": [[10.902, 0.294, 0.158], [0.294, 11.634, -0.031], [0.158, -0.031, 11.782]], "sites_fractional": [["O", 0.6713, 0.7037, 0.8595], ["O", 0.7632, 0.9164, 0.2064], ["O", 0.1925, 0.7498, 0.9552], ["O", 0.7854, 0.3099, 0.9961], ["Mg", 0.6706, 0.3312, 0.2796], ["O", 0.3109, 0.4585, 0.7603], ["Mg", 0.9751, 0.4573, 0.764], ["O", 0.9564, 0.324, 0.6602], ["Mg", 0.4612, 0.0893, 0.9673], ["O", 0.3429, 0.2682, 0.887], ["O", 0.4461, 0.6639, 0.3159], ["O", 0.6416, 0.8289, 0.387], ["Si", 0.454, 0.4903, 0.7544], ["O", 0.2805, 0.9649, 0.6377], ["Mg", 0.7922, 0.0742, 0.2343], ["O", 0.5129, 0.2531, 0.3049], ["Mg", 0.5775, 0.612, 0.9649], ["Mg", 0.4588, 0.8417, 0.3935], ["Mg", 0.5137, 0.1252, 0.4163], ["Mg", 0.0975, 0.2201, 0.2157], ["Si", 0.9296, 0.4362, 0.3097], ["O", 0.8174, 0.4216, 0.2295], ["Si", 0.7369, 0.1079, 0.515], ["Si", 0.1275, 0.6106, 0.2809], ["O", 0.0281, 0.8518, 0.8248], ["Mg", 0.8731, 0.9567, 0.7247], ["Si", 0.7105, 0.2001, 0.0336], ["O", 0.0783, 0.9423, 0.0331], ["Mg", 0.5287, 0.324, 0.5346], ["O", 0.8088, 0.455, 0.8344], ["O", 0.7512, 0.2242, 0.7387], ["Si", 0.4138, 0.2628, 0.2056], ["O", 0.4032, 0.8483, 0.2149], ["O", 0.8142, 0.8492, 0.9911], ["O", 0.4665, 0.6132, 0.6942], ["O", 0.6828, 0.3685, 0.4572], ["Si", 0.8888, 0.2025, 0.6831], ["Mg", 0.7096, 0.3875, 0.7228], ["O", 0.711, 0.0951, 0.3834], ["O", 0.9582, 0.4562, 0.9997], ["O", 0.588, 0.4899, 0.2485], ["O", 0.8765, 0.7915, 0.6723], ["Si", 0.1345, 0.8769, 0.9176], ["Si", 0.7248, 0.9584, 0.9616], ["O", 0.1514, 0.9011, 0.4432], ["O", 0.385, 0.2325, 0.5119], ["O", 0.2473, 0.5217, 0.3029], ["O", 0.7498, 0.996, 0.5968], ["O", 0.7003, 0.2056, 0.1685], ["O", 0.1797, 0.5254, 0.0126], ["O", 0.5772, 0.9466, 0.9854], ["Mg", 0.4725, 0.3409, 0.9616], ["Si", 0.0037, 0.7418, 0.7315], ["O", 0.6044, 0.1647, 0.5652], ["O", 0.0948, 0.7047, 0.3757], ["O", 0.626, 0.7705, 0.6327], ["O", 0.288, 0.3029, 0.2894], ["O", 0.7378, 0.5474, 0.0271], ["O", 0.2262, 0.2682, 0.6874], ["Si", 0.7127, 0.8049, 0.2669], ["Si", 0.1246, 0.6605, 0.0375], ["Mg", 0.2249, 0.8115, 0.57], ["Si", 0.2945, 0.4113, 0.3791], ["O", 0.7204, 0.9692, 0.8201], ["Si", 0.5239, 0.548, 0.3585], ["O", 0.9652, 0.0956, 0.1884], ["Mg", 0.7363, 0.5725, 0.1925], ["O", 0.2098, 0.3909, 0.4921], ["O", 0.1231, 0.7185, 0.6558], ["O", 0.4391, 0.6424, 0.0842], ["O", 0.7542, 0.5192, 0.6229], ["O", 0.4279, 0.8257, 0.7523], ["O", 0.006, 0.3171, 0.3353], ["O", 0.7817, 0.076, 0.007], ["Si", 0.0707, 0.9961, 0.165], ["O", 0.8231, 0.7062, 0.2496], ["Mg", 0.6268, 0.0984, 0.7284], ["Mg", 0.5873, 0.8542, 0.8298], ["Mg", 0.3583, 0.0091, 0.2275], ["Si", 0.3478, 0.9545, 0.756], ["O", 0.8761, 0.4922, 0.4319], ["O", 0.9813, 0.6869, 0.0425], ["O", 0.4284, 0.4573, 0.4208], ["Mg", 0.7514, 0.6659, 0.7108], ["Si", 0.7377, 0.4904, 0.4905], ["O", 0.1823, 0.669, 0.1653], ["Mg", 0.9986, 0.2745, 0.4935], ["O", 0.4558, 0.0381, 0.7926], ["Mg", 0.3274, 0.5203, 0.127], ["O", 0.4198, 0.3716, 0.1184], ["O", 0.4078, 0.1426, 0.1355], ["O", 0.9521, 0.63, 0.7985], ["Mg", 0.758, 0.8429, 0.5213], ["Si", 0.0409, 0.842, 0.3792], ["O", 0.4006, 0.7672, 0.5355], ["Mg", 0.9024, 0.8153, 0.1349], ["O", 0.1338, 0.3137, 0.0864], ["O", 0.1898, 0.0567, 0.2063], ["Si", 0.8169, 0.4384, 0.969], ["O", 0.5053, 0.4866, 0.8836], ["O", 0.8599, 0.18, 0.54], ["Si", 0.0983, 0.4067, 0.9975], ["O", 0.3998, 0.0067, 0.3901], ["Si", 0.2571, 0.3359, 0.8011], ["O", 0.1199, 0.3766, 0.8594], ["O", 0.0203, 0.5281, 0.2527], ["O", 0.0388, 0.8789, 0.239], ["Mg", 0.2471, 0.0312, 0.4843], ["O", 0.5851, 0.2071, 0.9616], ["Si", 0.2471, 0.2631, 0.552], ["Mg", 0.8364, 0.6889, 0.9375], ["O", 0.5356, 0.3935, 0.6836], ["O", 0.248, 0.9469, 0.864], ["O", 0.152, 0.1771, 0.5003], ["Si", 0.4692, 0.7265, 0.188], ["O", 0.9082, 0.8595, 0.4323], ["O", 0.6298, 0.5845, 0.445], ["O", 0.6178, 0.7362, 0.1787], ["O", 0.9618, 0.0936, 0.7291], ["Si", 0.4832, 0.7407, 0.6439]]}, "run_times": ["r²SCAN and HSE06 on the channel's crystal in our DFT code (4 atoms): 11 s on 16 vCPUs (Intel Xeon).", "melt, quench and vibrations of the glass with PET-MAD, 6 runs (120 atoms): 3,242 to 4,259 s each on 4 vCPUs (AMD EPYC).", "r²SCAN relaxation of the glass in our DFT code, 6 runs (120 atoms): 161 to 710 s each on 16 vCPUs (Intel Xeon).", "levels of the glass in our DFT code, once with HSE06 and twice with dielectric-dependent PBE0, 6 runs (120 atoms): 285 to 844 s each on 16 vCPUs (AMD EPYC, Intel Xeon).", "melt and quench of the insulator on the channel with PET-MAD, 10 runs (307 atoms): 911 to 2,134 s each on 16 vCPUs (AMD EPYC, Intel Xeon).", "r²SCAN relaxation of the stack in our DFT code, 10 runs (397 atoms): 292 to 1,177 s each on 16 vCPUs (AMD EPYC, Intel Xeon)."]}